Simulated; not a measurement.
{"material": "amorphous Sb₄₇Se₂₉Te₂₄", "family": "infrared chalcogenide glasses", "design": {"base": "Sb", "second": "Te", "second_percent": 24, "third": "Se", "third_percent": 29, "fourth": null, "fourth_percent": 0}, "nominal_atomic_percent": {"Sb": 47.0, "Se": 29.0, "Te": 24.0}, "method": "A learned potential (a NEP) cooled 6 melts of about 100 atoms (starting temperature 1200 K) at 0.7 to 2.1 K/ps, under 0.3 GPa, and another, PET-MAD, annealed them. r²SCAN+rVV10 then relaxed each glass's atoms and volume at 0 K. The melts were cooled under a load, which was chosen to bring six trial glasses near their measured densities. So fast a quench leaves more disorder than a real glass has, and the composition may really crystallise or unmix. VASP then calculated the cells in r²SCAN+rVV10 at one k-point, without spin. A cell counts as relaxed if no force is over 0.15 eV/Å. A learned potential proposes how the ions follow a strain or a field, and directions in which it slides are pinned. That can leave one cell's modulus a fifth too high. The moduli are Voigt's averages, an upper bound. Neighbours are counted within 0.4 Å of the sum of their covalent radii but not across four-membered rings, and their means are over the atoms. The mean bond length averages each kind of bond's median. The formation energy is from the elements' crystals and molecules, whose runs had their own cutoff and k-meshes, with no correction. The electrons' responses are plain r²SCAN's. The spectrum is of independent electrons on a finer mesh, with the empty bands raised by HSE06's shift. Tauc's line is fitted where α is 100,000 to 400,000 per cm. The index is at 1550 nm, from that spectrum alone. The index leaves out the defects' absorption, below the Tauc gap or under 0.25 eV in r²SCAN. A nearly gapless cell's index can be a fifth from the others'.", "check_against_measurements": {"summary": "Against measurements on chalcogenide films and glasses, this method's mean error, and its root-mean-square error in a change, were: density 3% low and 4% (32 cases, and 1 with no value); Young's modulus 14% low and 20% (32 cases); index 7% high and 11% (18 cases); dielectric constant κ 4% high and 24% (8 cases, and 2 with no value); Tauc gap 22% low and 29% (27 cases). Over amorphous materials of all sorts, they were 1% high and 2% for 50 bond lengths, and 1% high and 13% for 53 coordination numbers. Between like materials the Tauc gap did no better than predicting no change. There were too few cases to judge dielectric constant κ. No formation energy or thermal conductivity was compared.", "properties": {"density": {"bar": "met", "least_change_taken_as_resolved": "10%"}, "Young's modulus": {"bar": "missed, with an error in a change of 20%, against a bar of 13% and 44% for predicting no change", "least_change_taken_as_resolved": "22%"}, "refractive index": {"bar": "missed, with an error in a change of 11%, against a bar of 3.5% and 22% for predicting no change", "least_change_taken_as_resolved": "13%"}, "mean bond length": {"bar": "missed, with an error in a change of 2.7% among films, against a bar of 2% and 22% for predicting no change", "least_change_taken_as_resolved": "4%"}, "mean coordination number": {"bar": "missed, with an error in a change of 13% (15% among films), against a bar of 10% and 69% for predicting no change", "least_change_taken_as_resolved": "17%"}}, "failed": {"Tauc gap, between like materials": "an error in a change of 29%, against a bar of 9% and 24% for predicting no change"}}, "density_g_per_cm3": {"mean": 5.617, "standard_error": 0.022, "cells": 6}, "youngs_modulus_gpa": null, "refractive_index": null, "static_dielectric_constant": {"mean": 35.343, "standard_error": 4.338, "cells": 2}, "tauc_gap_ev": {"mean": 0.775, "standard_error": 0.077, "cells": 4}, "mean_coordination": {"mean": 2.633, "standard_error": 0.032, "cells": 6}, "mean_bond_length_angstrom": {"mean": 2.784, "standard_error": 0.005, "cells": 6}, "formation_energy_ev_per_atom": {"mean": -0.073, "standard_error": 0.003, "cells": 6}, "reuss_lower_bound_on_youngs_modulus_gpa": null, "neighbours": {"Sb": {"Sb": {"number": 0.816, "median_distance_angstrom": 2.939}, "Se": {"number": 1.291, "median_distance_angstrom": 2.648}, "Te": {"number": 1.096, "median_distance_angstrom": 2.885}}, "Se": {"Sb": {"number": 2.092, "median_distance_angstrom": 2.648}}, "Te": {"Sb": {"number": 2.146, "median_distance_angstrom": 2.885}, "Te": {"number": 0.028, "median_distance_angstrom": 2.866}}}, "spectrum": {"note": "Near and below the gap it includes the defect states that so fast a quench leaves. There one cell's transition can dominate, and so coarse a mesh can exaggerate it. Points that those lowest transitions dominate are left out.", "photon_energy_ev": [0.8, 1.3, 1.8, 2.3, 2.8, 3.3, 3.8], "epsilon_2": [1.839, 7.523, 14.074, 18.676, 19.949, 18.115, 15.044]}, "each_cells_hse06_gap_between_levels_at_gamma_ev": [0.899, 0.574, 0.917, 0.884], "hse06_shift_of_the_spectrum_ev": 0.284, "each_cells_refractive_index": [4.16, null, 4.326, 4.414], "notes_on_the_results": {"why_null": "Values of refractive_index and each_cells_refractive_index that aren't known to be sound are left out. Values of youngs_modulus_gpa and reuss_lower_bound_on_youngs_modulus_gpa that aren't known to be sound are left out.", "remarks": ["2 of the 6 melts showed Bragg peaks at first, and ended amorphous only when cooled again, faster.", "Cell 2 gave no response to a field. Its gap in r²SCAN is under 0.25 eV on the spectrum's finer mesh, which is too narrow for a finite field, and its response is left out.", "Cell 4 gave no response to a field. Its Born charges missed their sum rule by over 0.1 e an atom, as a stalled run's can, and it is left out.", "HSE06's highest filled and lowest empty levels at Γ may be a defect's.", "HSE06's shift is how much further apart it puts the six levels on each side of the gap, on average, than r²SCAN does.", "Tauc's line is fitted to the cells' mean r²SCAN spectrum of independent electrons, raised by HSE06's shift, where α is 100,000 to 400,000 cm⁻¹.", "The cells that have a spectrum have a mean density of 5.625 g/cm³."]}, "run_times": ["melt and quench on a learned NEP in LAMMPS, and an anneal on PET-MAD-S 1.6, 6 runs (99 to 101 atoms): 1,007 to 1,453 s each on 4 vCPUs (AMD EPYC).", "r²SCAN+rVV10 relaxation in VASP, 6 runs (99 to 101 atoms): 588 to 1,195 s each on 16 vCPUs (AMD EPYC).", "r²SCAN response to a field in VASP, 4 runs (99 to 101 atoms): 1,924 to 4,739 s each on 16 vCPUs (AMD EPYC).", "r²SCAN+rVV10 force constants in VASP, 3 runs (99 to 101 atoms): 537 to 753 s each on 16 vCPUs (AMD EPYC, Intel Xeon).", "r²SCAN+rVV10 elastic constants in VASP, 6 runs (99 to 101 atoms): 821 to 1,932 s each on 16 vCPUs (AMD EPYC, Intel Xeon).", "HSE06 levels in VASP, 4 runs (99 to 101 atoms): 165 to 241 s each on 16 vCPUs (AMD EPYC, Intel Xeon).", "r²SCAN optical spectrum in VASP, 4 runs (99 to 101 atoms): 415 to 930 s each on 16 vCPUs (AMD EPYC, Intel Xeon)."]}